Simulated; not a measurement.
{"formula": "GdTaO4", "space_group": "C2/c", "property": "orbital make-up of the electronic states", "method": {"name": "r²SCAN, with Löwdin's projections of the states", "program": "our DFT code", "known_error": "In our tests on 61 crystals, our DFT code and VASP agreed within 0.05 eV on a centre and 1 point on a share nine times in ten, but another choice of orbitals often changes a share by 10 to 60% of itself, and typically moves a centre by 0.1 eV, or by 0.3 for an early metal's d and 0.7 for a metal's p."}, "notes": ["Our DFT code projects the states on free atoms' orbitals, made orthogonal by Löwdin's method, and our own script averages over energy, so counts and shares are approximate.", "A shell's centre is the mean energy of the middle 80% of its filled states, over all its element's atoms, and its marks are the means around their 10% and 90% points. Its count includes its share of the bonds, so a formally empty shell has one too.", "What a shell has below the lowest energy that is counted, as in the 2s bands of N, O and F, is left out, so its count can be short.", "r²SCAN puts Gd's filled 4f states about 3 eV too high, and its empty ones too low.", "Energies are from the valence-band top, and states are counted down to −12 eV. A shell may have gaps between its marks, so its centre is a mean and needn't be a level. Weight in a distant band can pull a mark far out, and the centre too.", "The shares of the highest filled and the lowest empty state are means over any states that are degenerate with them. Those within 0.3 eV can differ, since a flatter band nearby can outweigh that state.", "The rest of the states lies in shells that aren't named, such as most elements' outer s, or in no orbital, as between the atoms. Most metals' empty p shells aren't projected on, so their neighbours' counts and shares take in part of that weight.", "The d shell of Gd is wide enough to take in part of the neighbours' states, so its weight in the filled states can be too high.", "These states are calculated without spin–orbit coupling, which would split Gd 4f and Ta 5d.", "The remaining notes are on the crystal's structure and ground state.", "In a wide-gap oxide of Ti, V, Nb, Ta, Mo or W, the gap in r²SCAN is typically 0 to 15% below the measured edge of absorption, by our tests.", "r²SCAN can choose the wrong magnetic order, or give one to a crystal that really has none."], "values": {"filled_shells": {"Gd 5d": {"electrons_per_atom": 1.1, "centre_eV": -2.83, "lower_mark_eV": -4.3, "upper_mark_eV": -0.9}, "Gd 4f": {"electrons_per_atom": 7.1, "centre_eV": -2.0, "lower_mark_eV": -2.5, "upper_mark_eV": -1.4}, "Ta 5d": {"electrons_per_atom": 2.4, "centre_eV": -3.41, "lower_mark_eV": -4.4, "upper_mark_eV": -1.6}, "O 2p": {"electrons_per_atom": 4.9, "centre_eV": -2.12, "lower_mark_eV": -4.1, "upper_mark_eV": -0.5}}, "shares_within_0.3_eV_of_the_valence_band_top_percent": {"O 2p": 93, "Gd 4f": 3, "Gd 5d": 1, "Ta 5d": 1, "the rest": 2}, "shares_within_0.3_eV_of_the_conduction_band_bottom_percent": {"Ta 5d": 46, "Gd 4f": 33, "O 2p": 10, "Gd 5d": 8, "the rest": 3}, "shares_of_the_highest_filled_state_percent": {"O 2p": 96, "Gd 4f": 2, "the rest": 2}, "shares_of_the_lowest_empty_state_percent": {"Ta 5d": 60, "Gd 5d": 15, "Gd 4f": 14, "O 2p": 9, "the rest": 2}}, "structure": {"cell": {"a": 7.052, "b": 11.092, "c": 5.087, "beta": 130.34}, "sites": [["Gd", "4e", 0, 0.1317, 0.25], ["Ta", "4e", 0, 0.6006, 0.25], ["O", "8f", 0.1547, 0.2917, 0.6607], ["O", "8f", 0.2394, 0.4685, 0.2075]], "relaxed_in": "r²SCAN", "starting_structure": "a calculated one from the Materials Project"}, "ground_state": {"method": "r²SCAN", "program": "our DFT code", "energy_above_hull_meV_per_atom": 0, "magnetic_order": "antiferromagnetic"}, "run_times": {"this_property": ["Our DFT code, r²SCAN single point with density of states (12 atoms, 6×6×6 k-mesh, 12×12×12 k-mesh for the density of states, spin-polarised): 63 s on 16 vCPUs (AMD EPYC)."]}}